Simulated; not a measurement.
{"formula": "NiCo4S8", "space_group": "F-43m", "property": "plasma frequency and Fermi velocity", "method": {"name": "r²SCAN", "program": "The DFT code and BoltzTraP2 26.3.1", "known_error": "In our tests on 28 metals, its plasma frequencies missed the measured ones by 13% in the median and were mostly too high, most of all in the magnets Fe and FeSn, at 1.7 and 2.6 times the measured."}, "notes": ["BoltzTraP2 interpolated the bands from 396 irreducible k-points. The sums over the Fermi surface are at 300 K, without spin–orbit coupling, averaged over magnetic domains. The plasma frequency is Drude's, unscreened. All electrons are taken to have one mean free path λ, which isn't calculated. Correlations that make electrons heavier are left out.", "These are the figures of the magnetic order that is given, and can change much with that order.", "The remaining notes are on the crystal's structure and ground state.", "Without a U, r²SCAN can turn an insulating sulfide or selenide with moments into a metal, as r²SCAN did GaV₄S₈ in our tests, though most such metals had no gap in HSE06 either."], "caution": "The crystal's structure or ground state is in some doubt; see the notes after the results.", "structure": {"cell": {"a": 9.316}, "sites": [["Ni", "4a", 0, 0, 0], ["Co", "16e", 0.3782, 0.3782, 0.3782], ["S", "16e", 0.134, 0.134, 0.134], ["S", "16e", 0.6146, 0.6146, 0.6146]], "relaxed_in": "r²SCAN", "starting_structure": "a calculated one from the Alexandria database"}, "values": {"plasma_frequency_eV": 1.96, "rms_fermi_velocity_1e5_m_per_s": 2.37, "resistivity_times_mean_free_path_1e-16_ohm_m2": 33.0}, "ground_state": {"method": "r²SCAN", "program": "dft", "energy_above_hull_meV_per_atom": 52, "magnetic_order": "antiferromagnetic", "kind_of_order_is_decided_in_this_method": false}, "notes_on_the_results": {"notes": ["On their own k-mesh, these sums have 0.40 states per eV and atom at the Fermi level.", "The remaining notes are on the crystal's structure and ground state.", "The magnetic order is undecided, since the lowest states are too close to rank with confidence. Only some starts reach its moments, and DFT often gives such a metal moments that the real one lacks, so this one's may not be real."]}, "run_times": {"this_property": ["r²SCAN single point with band energies, 11 runs (26 atoms, 256 k-points, spin-polarised): from 70 s (bands at 28 k-points) to 3.5 min (bands at 160 k-points) on 16 vCPUs (AMD EPYC), summing to 30 min.", "BoltzTraP2, band interpolation and Boltzmann transport, 4 runs (26 atoms): from 4 s (20 bands, 28 irreducible k-points) to 7 s (22 bands, 396 irreducible k-points) on 4 vCPUs (AMD EPYC), summing to 22 s.", "Together these used 8.0 vCPU-hours."]}}